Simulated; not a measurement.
{"title": "Br• breaking the last Si–Si back bond of (*Si)SiF₃, on Si(111), with one F on each top Si atom (after 2 F₂)", "sort": "a radical's attack on the last back bond", "process": "chemical etching, by neutral molecules or atoms in a vacuum, with no ions, light or solvent", "equation": "(*Si)SiF₃ + Br(g) → *Si• + SiBrF₃(g)", "notation": "A star marks an atom that is bound to the rest of the solid, a dot a dangling bond, and (g) one molecule or atom in the gas.", "surface": "Si(111), with one F on each top Si atom. The surface had already been through (*Si)₃SiF + F₂(g) → (*Si)₂SiF₂ + *SiF. Then came (*Si)₂SiF₂ + F₂(g) → (*Si)SiF₃ + *SiF. Each earlier step gave the lowest such product that a search found, whatever its barrier. A freer search of one of those steps ended with another bond broken, and the search for this step didn't start from that form, whatever its energy.", "molecules": ["Br, bromine atom"], "series": [{"series": "A radical breaks one of a surface atom's bonds (the surface: Si(111), with one F on each top Si atom; the site: 1; the bond: to *Si (a back bond); the atom's end groups: F₃; the atom's bonds to the solid: 1; the atom that the radical attacks: the reacting one; the earlier steps: 2 × F₂)", "what_changes": "the etchant", "here": "Br"}, {"series": "A radical breaks one of a surface atom's bonds (the etchant: Br; the atom's end groups: F₃; the atom's bonds to the solid: 1; the atom that the radical attacks: the reacting one; the earlier steps: 2 × F₂; the kind of bond: one to the solid)", "what_changes": "the surface and its site", "here": "Si(111), with one F on each top Si atom; site 1; (*Si)SiF₃; bond to *Si (a back bond)"}, {"series": "A radical breaks one of a surface atom's bonds (the etchant: Br; the surface: Si(111), with one F on each top Si atom; the site: 1; the atom's end groups at first: F; the atom that the radical attacks: the reacting one; the kind of bond: one to the solid; the earlier steps' gas: F₂)", "what_changes": "the number of earlier steps on that atom", "here": "2, (*Si)SiF₃, bond to *Si (a back bond)"}], "method": {"slab": "The slab was cut from the bulk crystal, with 3 bilayers and an H-capped back. The lowest bilayer and its H are held. For this record DFT relaxed all but the 27 held atoms of the slab's 76 (Si₅₄H₉F₁₃), in a periodic cell of 11.53 by 11.53 Å at 120° (1.15 nm²) that is 27.5 Å high.", "dft": "Plane-wave PAW DFT, with a cutoff of 570 eV (around which the plane waves fade out), a 2×2 mesh of k-points shifted from Γ by 0.5 and 0.5 of a step, Gaussian smearing of 0.01 eV and a dipole correction. Each gas is one molecule in a box, at the same cutoff. Structures were converged on r²SCAN+rVV10's own forces, to 0.03 eV/Å unless a doubt says otherwise, by our optimiser, in which a learned potential only chooses the next point. Each energy is then a single point with a search for lower electronic states, magnetic ones included. The values in HSE06-D3(BJ), rev-vdW-DF2 and RPBE are such single points on r²SCAN+rVV10's structures, and not those methods' own minima or saddles. RPBE has no dispersion term, so can put a state that dispersion binds, as it does a large adsorbed molecule, far too high.", "search": "Paths were searched with the potential PET-MAD (PET-MAD-S 1.6, learned from r²SCAN without spin), with D3(BJ) added. From 1 choice of reacting atoms it relaxed 97 poses with the bonds half made, tried to climb from 4 of them to saddles, and drove the bonds from 10 other starts, and found 10 paths, repeats included. 2 of the lowest paths were then tried in DFT. The record gives one that runs downhill from the gas if there is one, and otherwise the lowest, preferring those without side reactions. Each saddle has a negative curvature in DFT, and was followed down on both sides. A lower path, or another reaction altogether, may exist. Any barrier between the gas and the path's start wasn't searched for in DFT. Beside those counts, a second search from 22 new starts, with another learned potential, offered DFT one further path. The path that is given came from it. Paths that begin after some other reaction were refused. The lowest product was also sought by a second search, from new starts. In a further try DFT led the etchant to the bond along 5 open lines, which PET-MAD had helped to choose. On a line, one of the etchant's atoms was held near points 0.2 Å apart while the rest relaxed roughly, and was then let go. Saddles were sought freely from the humps of any line that ended as asked. Of 5 starts, 5 gave the step's new bonds with no other change, and none took the etchant to another atom or bond. That gave no sound path that is over 0.1 eV lower.", "clusters": "A value “on a cluster” is the slab's in HSE06-D3(BJ), plus the named method's less HSE06-D3(BJ)'s on H9BrF3Si5, which is cut from each structure around the reacting atoms, with H on its 9 cut bonds. A gas is its own cluster. Those runs are the DFT code's, all-electron and scalar-relativistic, with the functionals in x2c-TZVPPall with added diffuse functions, and with no counterpoise correction. CCSD(T) is on restricted Hartree–Fock orbitals, with a frozen core and frozen natural orbitals, in x2c-TZVPPall, and MP2 adds the step to x2c-QZVPPall with diffuse functions, without extrapolating. Whatever the cluster leaves out, such as most of a molecule's binding by dispersion, stays the hybrid's. As a test of the cut, the change from r²SCAN+rVV10 to HSE06-D3(BJ) in the barrier differs by 0.07 eV between cluster and slab, or 26% of that value.", "zero_point_terms": "They are harmonic, from the vibrations of 9 atoms at and around the reacting bonds, with all the others held.", "warnings": "The optimiser's points go through the program's interface for dynamics, which can warn of a trajectory's energy whenever the search jumps to an unrelated structure. A real change of electronic state at a given structure shows against its single point, and is then listed as a doubt."}, "known_errors": ["For five abstractions of H from silanes and germane by H or Br atoms in the gas, whose measured activation energies are 0.03 to 0.22 eV, r²SCAN+rVV10 and HSE06-D3(BJ) gave no barrier, and CCSD(T) on r²SCAN+rVV10's paths was 67% too low, so all missed our mark. The highest step of one atom's removal didn't predict the measured activation energies of eight whole etches of Si and SiO₂, and missed our mark. Three of those, all by halogens or their atoms, had a stage for which no path to a stable product was found, and the other five were off by 0.8 eV on average (about 80%).", "In a random 44 steps with a whole barrier, a harder search from another seed moved that by a mean 0.04 eV (3%), and lowered no highest saddle by over 0.05 eV, but in two it found only a barrier 0.3 or 0.5 eV (5 or 48%) higher. Of eight with a partial or stray path, it lowered one by 1.05 eV (75% of those barriers' mean). Of 11 with no barrier, it gave a saddle in one. ", "Energies are electronic ones, extrapolated to no smearing, with no zero-point, thermal or entropy terms and no spin–orbit coupling. They hold for this slab and coverage, and the slab's size wasn't varied for this case.", "A surface that earlier steps prepared may not be in its lowest form. ", "The earlier steps leave the group in a pit, where its neighbours' new atoms can press on it, and its leaving relieves that strain. ", "A radical's barrier depends on the side from which it comes, and even a harder search can miss the best side. "], "doubts": ["Semilocal DFT spreads an unpaired electron too widely, which usually lowers a radical's barriers, and can remove them.", "Spin–orbit coupling is left out. It lowers a free halogen atom more than a bound one, so energies from the gas are too low, slightly for Cl and most for I.", "The full, ordered layer is an idealised ending.", "In the surface before the step F74 lies 2.4 Å under Si46, where it may not get directly from the gas."], "reacting_bonds": {"mechanism_searched": "The radical binds to the reacting Si atom, and the bond parts. An attack on the bond's other atom is another step.", "site_and_mechanism": "directly", "bonds_to_form": ["Si46–Br77"], "bonds_to_break": ["Si46–Si45"]}, "outcome": "One saddle was found on the path. The step's largest rise is from the path's end to the products apart.", "values": [{"quantity": "barrier", "definition": "The energy of the saddle less that of the path's start.", "eV": {"r²SCAN+rVV10": 0.27, "CCSD(T) on a cluster": 0.59, "HSE06-D3(BJ)": 0.51, "rev-vdW-DF2": 0.19, "RPBE": 0.4, "ωB97M-V on a cluster": 0.51}, "agreement": "The slab's 3 methods with dispersion span 0.32 eV, or 119% of r²SCAN+rVV10's value.", "zero_point_term_to_add_eV": {"r²SCAN+rVV10": -0.02}}, {"quantity": "saddle's energy from the gas", "definition": "The energy of the saddle less that of the reactants apart. It's negative where the saddle lies below the gas's level.", "eV": {"r²SCAN+rVV10": 0.14, "CCSD(T) on a cluster": 0.48, "HSE06-D3(BJ)": 0.38, "rev-vdW-DF2": 0.05, "RPBE": 0.46, "ωB97M-V on a cluster": 0.39}, "agreement": "The slab's 3 methods with dispersion agree on the sign, and span 0.33 eV, or 236% of r²SCAN+rVV10's value. RPBE, without dispersion, has the same sign as r²SCAN+rVV10.", "zero_point_term_to_add_eV": {"r²SCAN+rVV10": -0.01}}, {"quantity": "reverse barrier", "definition": "The energy of the saddle less that of the path's end.", "eV": {"r²SCAN+rVV10": 2.67, "CCSD(T) on a cluster": null, "HSE06-D3(BJ)": 2.93, "rev-vdW-DF2": 2.52, "RPBE": 3.02, "ωB97M-V on a cluster": null}, "agreement": "The slab's 3 methods with dispersion span 0.41 eV, or 15% of r²SCAN+rVV10's value.", "zero_point_term_to_add_eV": {"r²SCAN+rVV10": -0.03}}, {"quantity": "largest rise", "definition": "Each method's own largest rise from one state to a later one, between the reactants and the products, among the states that it calculated. In r²SCAN+rVV10 it's from the path's end to the products apart.", "eV": {"r²SCAN+rVV10": 0.41, "CCSD(T) on a cluster": null, "HSE06-D3(BJ)": 0.51, "rev-vdW-DF2": 0.32, "RPBE": 0.46, "ωB97M-V on a cluster": null}, "agreement": "The slab's 3 methods with dispersion span 0.19 eV, or 46% of r²SCAN+rVV10's value.", "zero_point_term_to_add_eV": {"r²SCAN+rVV10": -0.01}}, {"quantity": "adsorption energy", "definition": "The energy of the path's start less that of the reactants apart. It's negative where the gas binds, before it reacts. Only places near the reacting sites were searched.", "eV": {"r²SCAN+rVV10": -0.13, "CCSD(T) on a cluster": -0.1, "HSE06-D3(BJ)": -0.13, "rev-vdW-DF2": -0.14, "RPBE": 0.06, "ωB97M-V on a cluster": -0.12}, "agreement": "The slab's 3 methods with dispersion agree on the sign, and span 0.01 eV, or 8% of r²SCAN+rVV10's value. RPBE, without dispersion, has the opposite sign to r²SCAN+rVV10.", "zero_point_term_to_add_eV": {"r²SCAN+rVV10": 0.0}}, {"quantity": "reaction energy", "definition": "The energy of the products apart less that of the reactants apart. It's negative where the step releases energy. The surface after was relaxed from this path's end, and may not be in its lowest form.", "eV": {"r²SCAN+rVV10": -2.12, "CCSD(T) on a cluster": -2.17, "HSE06-D3(BJ)": -2.15, "rev-vdW-DF2": -2.15, "RPBE": -2.86, "ωB97M-V on a cluster": -2.08}, "agreement": "The slab's 3 methods with dispersion agree on the sign, and span 0.03 eV, or 1% of r²SCAN+rVV10's value. RPBE, without dispersion, has the same sign as r²SCAN+rVV10.", "zero_point_term_to_add_eV": {"r²SCAN+rVV10": 0.0}}, {"quantity": "reaction energy before anything leaves", "definition": "The energy of the path's end less that of the reactants apart.", "eV": {"r²SCAN+rVV10": -2.54, "CCSD(T) on a cluster": null, "HSE06-D3(BJ)": -2.55, "rev-vdW-DF2": -2.47, "RPBE": -2.56, "ωB97M-V on a cluster": null}, "agreement": "The slab's 3 methods with dispersion agree on the sign, and span 0.08 eV, or 3% of r²SCAN+rVV10's value. RPBE, without dispersion, has the same sign as r²SCAN+rVV10.", "zero_point_term_to_add_eV": {"r²SCAN+rVV10": 0.01}}, {"quantity": "desorption energy of what leaves", "definition": "The energy of the products apart less that of the path's end. It includes the surface's relaxation afterwards, and no barrier to it was searched for.", "eV": {"r²SCAN+rVV10": 0.41, "CCSD(T) on a cluster": null, "HSE06-D3(BJ)": 0.4, "rev-vdW-DF2": 0.32, "RPBE": -0.3, "ωB97M-V on a cluster": null}, "agreement": "The slab's 3 methods with dispersion agree on the sign, and span 0.09 eV, or 22% of r²SCAN+rVV10's value. RPBE, without dispersion, has the opposite sign to r²SCAN+rVV10.", "zero_point_term_to_add_eV": {"r²SCAN+rVV10": -0.01}}], "rate_constants": {"about": "log₁₀ of rates in s⁻¹ over one saddle at one site, by harmonic transition-state theory. Each takes its method's energies, and r²SCAN+rVV10's quantum vibrations of the atoms that the zero-point terms cover, with those under 50 cm⁻¹ raised to that. The spread is that of the methods with dispersion. It isn't the whole error, since tunnelling, other paths, anharmonic motion and the other atoms' entropy are left out. None is given where a barrier is too low for the theory, or from a molecule that the method binds by under 3kT. They haven't been checked against measurements, and aren't rates of growth or etching.", "tables": [{"of": "From the gas over the saddle. It's for a free site and an ideal gas at 1 Torr, and holds while adsorbed molecules mostly desorb again. None is given where they would mostly fill the site.", "rates": [{"celsius": 25, "log10_per_second": {"r²SCAN+rVV10": 1.6, "CCSD(T) on a cluster": -4.3, "HSE06-D3(BJ)": -2.6, "rev-vdW-DF2": 3.0, "RPBE": -3.9, "ωB97M-V on a cluster": -2.7}, "spread_in_decades": 7.3}, {"celsius": 250, "log10_per_second": {"r²SCAN+rVV10": 2.6, "CCSD(T) on a cluster": -0.7, "HSE06-D3(BJ)": 0.2, "rev-vdW-DF2": 3.4, "RPBE": -0.5, "ωB97M-V on a cluster": 0.1}, "spread_in_decades": 4.1}, {"celsius": 600, "log10_per_second": {"r²SCAN+rVV10": 3.2, "CCSD(T) on a cluster": 1.2, "HSE06-D3(BJ)": 1.8, "rev-vdW-DF2": 3.7, "RPBE": 1.3, "ωB97M-V on a cluster": 1.7}, "spread_in_decades": 2.5}]}, {"of": "From the path's start over the saddle. The molecule can desorb instead, so this doesn't rank gases by how readily they react. Another stretch of the step rises by more than this barrier, so the whole step can be slower.", "rates": [{"celsius": 25, "log10_per_second": {"r²SCAN+rVV10": 7.9, "CCSD(T) on a cluster": 2.5, "HSE06-D3(BJ)": 3.8, "rev-vdW-DF2": 9.2, "RPBE": null, "ωB97M-V on a cluster": 3.7}, "spread_in_decades": 6.7}]}, {"of": "Backwards from the path's end over the saddle. The molecule can desorb instead, so this doesn't rank gases by how readily they react.", "rates": [{"celsius": 25, "log10_per_second": {"r²SCAN+rVV10": -32.9, "HSE06-D3(BJ)": -37.3, "rev-vdW-DF2": -30.4, "RPBE": null}, "spread_in_decades": 6.9}, {"celsius": 250, "log10_per_second": {"r²SCAN+rVV10": -13.6, "HSE06-D3(BJ)": -16.2, "rev-vdW-DF2": -12.2, "RPBE": null}, "spread_in_decades": 4.0}, {"celsius": 600, "log10_per_second": {"r²SCAN+rVV10": -3.4, "HSE06-D3(BJ)": -4.9, "rev-vdW-DF2": -2.5, "RPBE": null}, "spread_in_decades": 2.4}]}]}, "notes": ["A separate search over sites and conformers found no product of this equation alone that lies more than 0.05 eV below this path's.", "CCSD(T) on a cluster gave no energy for the path's end. A closed shell or a doublet on the cluster can't stand for the slab's spin.", "HSE06-D3(BJ)'s values, and those on a cluster that build on them, are less sure, since the program warned of the saddle (gap may close).", "ωB97M-V on a cluster gave no energy for the path's end. A closed shell or a doublet on the cluster can't stand for the slab's spin."], "states": {"about": "All of these are r²SCAN+rVV10's, unless a key names another method. An atom's number is its place in the cell, and a bonded neighbour is any atom within about 1.3 times the sum of the covalent radii, which at a saddle can be a mere contact. Energies count from the surface before the step, with any arriving gas far away. An imaginary wavenumber is from DFT's curvature along a direction that the optimiser's model gave, so its size is a lower limit. Bader's charges are left out where their basins were doubtful, and on a slab with covalent bonds between like atoms, where their signs can mislead. Löwdin's are on another scale, and are too positive by the electrons that their orbitals miss, as their mean shows. Atoms' moments are Hirshfeld's. A slab's gap and edges are those of the whole thin slab at its k-points, surface states and underside included, so they aren't the material's own. Those points omit Γ, so they can overstate even the slab's gap, and serve only to compare states. Where a molecule has no bound empty level, its LUMO is a state of its box. The dipole is the whole cell's, and is positive where its positive end is on top.", "in_order": [{"state": "the surface before the step", "is": "a minimum", "lengths_Å": {"Si46–Si45": 2.37}, "bonded_neighbours_Å": {"Si45": "Si48 2.34, Si54 2.34, Si46 2.37, Si30 2.47", "Si46": "F64 1.57, F75 1.58, F73 1.58, Si45 2.37"}, "loewdin_charges_e": {"Si45": -0.1, "Si46": 1.7, "mean of all atoms": 0.05}, "gap_eV": {"r²SCAN+rVV10": 1.43, "HSE06-D3(BJ)": 1.86}, "band_edges_from_the_vacuum_eV": {"r²SCAN+rVV10": {"highest_filled": -6.97, "lowest_empty": -5.55}, "HSE06-D3(BJ)": {"highest_filled": -7.37, "lowest_empty": -5.51}}, "dipole_e_Å": -1.26}, {"state": "the arriving gas", "is": "an atom of Br", "bonded_neighbours_Å": {"Br77": "none"}, "loewdin_charges_e": {"Br77": 0.01, "mean of all atoms": 0.01}, "moments_muB": {"molecule": 1.0, "Br77": 1.0}}, {"state": "the path's start", "is": "a minimum", "energy_eV": -0.13, "lengths_Å": {"Si46–Br77": 3.87, "Si46–Si45": 2.36}, "bonded_neighbours_Å": {"Si45": "Si48 2.34, Si54 2.34, Si46 2.36, Si30 2.47", "Si46": "F64 1.57, F73 1.58, F75 1.58, Si45 2.36", "Br77": "none"}, "loewdin_charges_e": {"Si45": -0.09, "Si46": 1.69, "Br77": -0.01, "mean of all atoms": 0.05}, "moments_muB": {"cell": 1.0, "Br77": 0.95}, "gap_eV": {"r²SCAN+rVV10": 0.23, "HSE06-D3(BJ)": 1.06}, "dipole_e_Å": -1.31}, {"state": "the saddle", "is": "a saddle", "energy_eV": 0.14, "lengths_Å": {"Si46–Br77": 2.87, "Si46–Si45": 2.41}, "angles_deg": {"Si45–Si46–Br77": 169}, "imaginary_wavenumber_per_cm": 161, "bonded_neighbours_Å": {"Si45": "Si54 2.33, Si48 2.33, Si46 2.41, Si30 2.47", "Si46": "F64 1.57, F73 1.60, F75 1.60, Si45 2.41, Br77 2.87", "Br77": "Si46 2.87"}, "loewdin_charges_e": {"Si45": -0.12, "Si46": 1.67, "Br77": -0.12, "mean of all atoms": 0.05}, "moments_muB": {"cell": 1.0, "Br77": 0.66}, "gap_eV": {"r²SCAN+rVV10": 0.01, "HSE06-D3(BJ)": 0.04}, "dipole_e_Å": -1.5}, {"state": "the path's end", "is": "a minimum", "energy_eV": -2.54, "lengths_Å": {"Si46–Br77": 2.15, "Si46–Si45": 4.38}, "bonded_neighbours_Å": {"Si45": "Si54 2.31, Si48 2.32, Si30 2.33", "Si46": "F64 1.56, F75 1.57, F73 1.58, Br77 2.15", "Br77": "Si46 2.15"}, "loewdin_charges_e": {"Si45": 0.02, "Si46": 1.84, "Br77": -0.12, "mean of all atoms": 0.05}, "moments_muB": {"cell": 1.0, "Si45": 0.51}, "gap_eV": {"r²SCAN+rVV10": 0.96, "HSE06-D3(BJ)": 1.32}, "dipole_e_Å": -1.01}, {"state": "the surface after the step", "is": "a minimum", "bonded_neighbours_Å": {"Si45": "Si48 2.32, Si54 2.32, Si30 2.32"}, "loewdin_charges_e": {"Si45": 0.0, "mean of all atoms": 0.05}, "moments_muB": {"cell": 1.0, "Si45": 0.53}, "gap_eV": {"r²SCAN+rVV10": 0.97, "HSE06-D3(BJ)": 1.34}, "band_edges_from_the_vacuum_eV": {"r²SCAN+rVV10": {"highest_filled": -6.58, "lowest_empty": -5.61}, "HSE06-D3(BJ)": {"highest_filled": -6.88, "lowest_empty": -5.55}}, "dipole_e_Å": -1.15}, {"state": "the leaving gas", "is": "a molecule of SiBrF₃", "lengths_Å": {"Si46–Br77": 2.16}, "bonded_neighbours_Å": {"Si46": "F75 1.56, F73 1.56, F64 1.56, Br77 2.16", "Br77": "Si46 2.16"}, "loewdin_charges_e": {"Si46": 1.88, "Br77": -0.15, "mean of all atoms": 0.07}, "homo_lumo_gap_eV": {"r²SCAN+rVV10": 7.65, "HSE06-D3(BJ)": 8.14}}]}, "structures": {"about": "Positions in Å of the reacting groups and the atoms that hold them, with the vacuum along +z. The minima and saddles are r²SCAN+rVV10's. The slab is periodic in its plane, so two bonded atoms may be printed a cell apart.", "the path's start": "Si30 3.87 2.26 11.59; Si45 3.98 2.01 14.05; Si46 4.03 3.19 16.09; Si48 5.91 0.80 14.56; Si54 1.92 1.03 14.55; F64 3.82 2.05 17.16; F73 2.85 4.22 16.31; F75 5.41 3.85 16.50; Br77 5.22 5.77 18.72", "the saddle": "Si30 3.87 2.25 11.61; Si45 4.00 2.05 14.07; Si46 4.07 3.29 16.13; Si48 5.91 0.82 14.57; Si54 1.96 1.04 14.55; F64 3.79 2.14 17.17; F73 2.72 4.15 16.05; F75 5.63 3.59 16.26; Br77 4.32 5.16 18.29", "the path's end": "Si30 3.87 2.21 11.43; Si45 4.01 2.06 13.75; Si46 3.50 4.04 17.63; Si48 5.91 0.99 14.54; Si54 2.03 1.19 14.55; F64 2.72 3.29 18.76; F73 2.50 4.29 16.43; F75 4.62 3.09 17.08; Br77 4.32 5.90 18.33"}, "run_times": ["search for the lowest product with the learned potential PET-MAD and D3(BJ), 4 runs (74 to 77 atoms): 107 to 275 s each on 16 vCPUs (AMD EPYC, Intel Xeon).", "r²SCAN+rVV10 relaxation, with the learned potential PET-MAD choosing the steps, 13 runs (72 to 77 atoms): 29 to 750 s each on 16 vCPUs (AMD EPYC, Intel Xeon).", "r²SCAN+rVV10 single point, with a search for lower electronic states, 16 runs (72 to 77 atoms): 42 to 926 s each on 16 vCPUs (AMD EPYC, Intel Xeon, Intel Xeon 6975P-C).", "r²SCAN+rVV10 relaxation of a molecule in the DFT code, with the learned potential PET-MAD choosing the steps, 4 runs (1 to 5 atoms): 16 to 313 s each on 8 vCPUs (AMD EPYC, AMD EPYC 9755, Intel Xeon).", "r²SCAN+rVV10 single point of a molecule in the DFT code, with a search for lower electronic states, 4 runs (1 to 5 atoms): 18 to 397 s each on 8 vCPUs (AMD EPYC, AMD EPYC 9755, Intel Xeon).", "relaxations with the learned potential PET-MAD and D3(BJ) (76 atoms): 216 s on 8 vCPUs (AMD EPYC).", "search for the step's paths with the learned potential PET-MAD and D3(BJ) (77 atoms): 517 s on 16 vCPUs (AMD EPYC).", "starts for a second search with the learned potential PET-MAD and D3(BJ) (77 atoms): 167 s on 8 vCPUs (AMD EPYC).", "searches for saddles and their ends with a learned potential, and not DFT (77 atoms): 25 s on one shared H100.", "single points on a second search's paths with the learned potential PET-MAD and D3(BJ) (77 atoms): 36 s on 4 vCPUs (AMD EPYC).", "r²SCAN+rVV10 search for saddles and their ends in the DFT code, with the learned potential PET-MAD choosing the steps (77 atoms): 7,845 s on 16 vCPUs (Intel Xeon).", "first guesses at the step's saddles with the learned potential PET-MAD and D3(BJ) (77 atoms): 119 s on 16 vCPUs (Intel Xeon).", "relaxations with a learned potential, and not DFT (72 atoms): 28 s on one shared H100.", "checks of the proposed structures with the learned potential PET-MAD and D3(BJ) (77 atoms): 31 s on 8 vCPUs (AMD EPYC).", "rev-vdW-DF2 single point of a molecule in the DFT code, with a search for lower electronic states, 2 runs (1 to 5 atoms): 24 to 193 s each on 8 vCPUs (AMD EPYC, AMD EPYC 9755).", "RPBE single point of a molecule in the DFT code, with a search for lower electronic states, 2 runs (1 to 5 atoms): 10 to 119 s each on 8 vCPUs (Intel Xeon).", "HSE06-D3(BJ) single point of a molecule in the DFT code, with a search for lower electronic states, 2 runs (1 to 5 atoms): 27 to 175 s each on 8 vCPUs (AMD EPYC, Intel Xeon).", "rev-vdW-DF2 single point, with a search for lower electronic states (76 atoms): 54 s on 16 vCPUs (AMD EPYC).", "RPBE single point, with a search for lower electronic states (76 atoms): 52 s on 16 vCPUs (AMD EPYC).", "HSE06-D3(BJ) single point, with a search for lower electronic states (76 atoms): 15 s on one H200.", "rev-vdW-DF2 single points on 4 structures in the DFT code, with a search for lower electronic states (77 atoms): 724 s on 16 vCPUs (Intel Xeon).", "RPBE single points on 4 structures in the DFT code, with a search for lower electronic states (77 atoms): 460 s on 16 vCPUs (AMD EPYC).", "HSE06-D3(BJ) single points on 4 structures in the DFT code, with a search for lower electronic states (77 atoms): 90 s on one H100.", "r²SCAN+rVV10 force constants by finite differences in the DFT code, 5 runs (72 to 77 atoms): 738 to 4,829 s each on 16 vCPUs (AMD EPYC, AMD EPYC 9755, Intel Xeon, Intel Xeon 6975P-C).", "r²SCAN+rVV10 force constants by finite differences in the DFT code, 2 runs (1 to 5 atoms): 131 to 215 s each on 8 vCPUs (AMD EPYC 9755, Intel Xeon).", "search for open lines to the bond with the learned potential PET-MAD and D3(BJ) (77 atoms): 801 s on 16 vCPUs (AMD EPYC).", "r²SCAN+rVV10 search for a direct attack in the DFT code, with the learned potential PET-MAD choosing the steps, 5 runs (77 atoms): 2,735 to 5,946 s each on 16 vCPUs (AMD EPYC, Intel Xeon).", "single points of a molecule or a capped cluster in HSE06-D3(BJ), ωB97M-V, r²SCAN+rVV10, in a triple-zeta basis, in the DFT code, 6 runs (1 to 18 atoms): 3 to 421 s each on 8 vCPUs (AMD EPYC, Intel Xeon).", "CCSD(T) of a molecule or a capped cluster in a triple-zeta basis, with MP2 in a quadruple-zeta one, in the DFT code, 2 runs (5 to 17 atoms): 29 to 158 s each on 16 vCPUs (Intel Xeon, Intel Xeon 6975P-C).", "CCSD(T) of a molecule or a capped cluster in a triple-zeta basis, with MP2 in a quadruple-zeta one, in the DFT code, 2 runs (1 to 13 atoms): 4 to 429 s each on 8 vCPUs (AMD EPYC, Intel Xeon).", "CCSD(T) of a molecule or a capped cluster in a triple-zeta basis, with MP2 in a quadruple-zeta one, in the DFT code, 2 runs (18 atoms): 816 to 1,177 s each on 32 vCPUs (AMD EPYC)."]}